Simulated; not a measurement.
{"formula": "SnO", "space_group": "Cmce", "property": "Seebeck coefficient against doping and temperature", "of": {"carriers": "electrons"}, "method": {"name": "Boltzmann equation at a constant relaxation time, on HSE06's bands with spin–orbit coupling, as our own script fitted them to its levels and r²SCAN's", "program": "The DFT code and BoltzTraP2 26.3.1", "known_error": "In our only tests with gaps over 1 eV in r²SCAN, on three oxides and TiCoSb, whose gaps reach 2.2 eV, it fell short of all 14 measured coefficients, typically by a third. Our checks add no k-points between the lines that a note describes, so a value can occasionally be off by several times what they show, above all where many bands cross near an edge, as in a supercell."}, "notes": ["Each mass is that of one parabolic band with as many electrons and the same conductivity or Seebeck coefficient.", "The values without an axis are for grains of all orientations side by side.", "While one sign of carrier conducts, the coefficient depends on how the relaxation time changes with energy, and not on its length. The second set of values has scattering in proportion to the density of states, which in doped crystals missed measurements by more, nearly always falling short, and sometimes had the wrong sign.", "The highest power factor is sought among the dopings of 10¹⁷ to 10²¹ per cm³ that give the coefficient the carriers' own sign, and leave the Fermi level within 0.5 eV of the gap.", "Doping only moves the Fermi level in the static crystal's bands, which is crude at 10²¹ per cm³. Phonon drag and polarons are left out, and whether the crystal can be so doped or so heated isn't calculated.", "The remaining notes are on the crystal's structure and ground state.", "The gap in r²SCAN+rVV10 is typically 20 to 30% too narrow, by our tests."], "caution": "The crystal's structure or ground state is in some doubt; see the notes after the results.", "structure": {"cell": {"a": 4.509, "b": 5.162, "c": 12.143}, "sites": [["Sn", "8f", 0, 0.1799, 0.1142], ["O", "8f", 0, 0.221, 0.9392]], "relaxed_in": "r²SCAN+rVV10", "starting_structure": "a calculated one from the Materials Project"}, "values": {"net_doping_per_cm3": [1e+18, 1e+19, 1e+20, 1e+21], "seebeck_coefficient_microvolt_per_K": {"300 K": [-478, -283, -113, -31], "600 K": [-569, -372, -186, -63], "900 K": [-626, -428, -237, -93]}, "seebeck_coefficient_with_scattering_by_density_of_states_microvolt_per_K": {"300 K": [-433, -239, -78, -6], "600 K": [-519, -322, -139, -12], "900 K": [-569, -371, -180, -27]}, "seebeck_coefficient_by_axis_microvolt_per_K": {"a": {"300 K": [-478, -282, -112, -31], "600 K": [-568, -371, -184, -61], "900 K": [-624, -426, -235, -89]}, "b": {"300 K": [-478, -283, -113, -33], "600 K": [-570, -373, -186, -66], "900 K": [-628, -430, -239, -96]}, "c": {"300 K": [-479, -283, -113, -25], "600 K": [-570, -373, -186, -59], "900 K": [-626, -429, -237, -96]}}, "conductivity_over_relaxation_time_1e18_per_ohm_m_s": {"300 K": [0.088, 0.88, 8.6, 71], "600 K": [0.085, 0.84, 8.3, 69], "900 K": [0.08, 0.8, 7.9, 66]}, "conductivity_over_relaxation_time_by_axis_1e18_per_ohm_m_s": {"a": {"300 K": [0.11, 1.1, 11, 86], "600 K": [0.11, 1.0, 10, 84], "900 K": [0.099, 0.99, 9.7, 80]}, "b": {"300 K": [0.1, 1.0, 9.8, 84], "600 K": [0.097, 0.97, 9.5, 82], "900 K": [0.093, 0.93, 9.1, 79]}, "c": {"300 K": [0.053, 0.53, 5.2, 43], "600 K": [0.051, 0.51, 5.0, 41], "900 K": [0.049, 0.49, 4.8, 40]}}, "fermi_level_above_the_conduction_band_bottom_eV": {"300 K": [-0.08, -0.02, 0.08, 0.36], "600 K": [-0.21, -0.09, 0.05, 0.35], "900 K": [-0.37, -0.19, 0.01, 0.32]}, "conductivity_mass_in_electron_masses": {"300 K": [0.32, 0.32, 0.33, 0.4], "600 K": [0.33, 0.33, 0.34, 0.41], "900 K": [0.35, 0.35, 0.36, 0.43]}, "seebeck_mass_in_electron_masses": {"300 K": [0.89, 0.89, 0.9, 1.0], "600 K": [0.9, 0.9, 0.91, 1.1], "900 K": [0.93, 0.93, 0.94, 1.1]}, "highest_power_factor_over_relaxation_time_1e10_W_per_m_K2_s": {"300 K": 11, "600 K": 30, "900 K": 57}, "doping_at_that_power_factor_per_cm3": {"300 K": 7e+19, "600 K": 2e+20, "900 K": 6e+20}, "seebeck_coefficient_at_that_power_factor_microvolt_per_K": {"300 K": -132, "600 K": -132, "900 K": -114}, "gap_of_these_bands_eV": 2.08}, "ground_state": {"method": "r²SCAN+rVV10", "program": "dft", "energy_above_hull_meV_per_atom": 191, "magnetic_order": "none"}, "notes_on_the_results": {"notes": ["The bands are r²SCAN's, corrected by a fit to HSE06's own levels at 53 k-points. Near the edges the fit misses a point that is left out of it by about 1 meV, on average.", "The bands have a gap of 2.08 eV, against a gap of 1.67 eV in r²SCAN with spin–orbit coupling.", "The sums count the calculated bands' states within 1.2 eV of the band edges, with BoltzTraP2's limit on the Fermi function's argument (fd._FD_XMAX) set to 60. For the second set, our script finds the mean squared velocity at each energy in bins of 0.005 meV, on up to eight randomly shifted k-meshes.", "BoltzTraP2 interpolated the bands from 2,272 k-points that symmetry leaves distinct, and misses further points near the edges by about 1 meV. The crystal's lattice planes lie up to 12.1 Å apart, so each k-point near a band edge was put on a line of 16 across the zone, at right angles to those planes. As a check, the sums were repeated with lines of half as many, and with a Fourier series that is smoother from one line to the next, each time with other random shifts. That changes the given tables of Seebeck coefficients and conductivities by 2% or less, with a coefficient's size taken as at least 86 μV/K and at most 500.", "The remaining notes are on the crystal's structure and ground state.", "The crystal's relaxation began in space group Cmc2_1 with 8 atoms in the primitive cell, and ended within 0.03 Å of the higher symmetry of space group Cmce.", "Another structure of this formula, a measured one (COD 1100021) in space group P4/nmm, lies 152 meV per atom below the crystal."]}, "run_times": {"this_property": ["r²SCAN single point, 2 runs (8 atoms): 7 s (256 k-points) and 11 s (72 k-points) on 4 vCPUs.", "r²SCAN single point with band energies, 3 runs (8 atoms, 72 k-points): from 5 s (bands at 17 k-points) to 28 s (bands at 53 k-points) on 4 vCPUs, summing to 54 s.", "r²SCAN+SOC single point with band energies, 18 runs (8 atoms, 72 k-points): from 10 s (bands at 17 k-points) to 73 s (bands at 171 k-points) on 16 vCPUs, summing to 11 min.", "r²SCAN+SOC single point with band energies, 2 runs (8 atoms, 72 k-points): 20 s (bands at 13 k-points) and 31 s (bands at 12 k-points) on 4 vCPUs (AMD EPYC).", "Gaussian-process model of a hybrid's correction to the bands, 3 runs: 1 to 2 s each on 4 vCPUs (AMD EPYC), summing to 4 s.", "HSE06+SOC single point with band energies, 2 runs (8 atoms, 36 k-points, light settings): 76 s (bands at 18 k-points) and 98 s (bands at 22 k-points) on 16 vCPUs (AMD EPYC).", "BoltzTraP2, band interpolation and Boltzmann transport, 3 runs (8 atoms, 8 bands): from 62 s (1,273 irreducible k-points) to 1.8 min (2,272 irreducible k-points) on 4 vCPUs (Intel Xeon), summing to 4.1 min.", "Together these used 4.1 vCPU-hours."]}}